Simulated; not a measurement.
{"formula": "HgGeTe", "space_group": "P3m1", "property": "band gap", "method": {"name": "HSE06, without phonons or spin–orbit coupling, but for the values that name the coupling", "program": "dft", "known_error": "In our tests HSE06 closed several narrow gaps, of up to 0.3 eV, and an optical one of 0.75 eV. A zero can also be false where the real crystal has a lower symmetry."}, "notes": ["The calculation keeps the crystal's symmetry, so it could miss a gap that needs orbitals or charges to order, or atoms to pair."], "structure": {"cell": {"a": 4.114, "c": 5.531}, "sites": [["Hg", "1a", 0, 0, 0], ["Ge", "1b", "1/3", "2/3", 0.316], ["Te", "1c", "2/3", "1/3", 0.5908]], "relaxed_in": "r²SCAN+rVV10", "starting_structure": "a calculated one from the Alexandria database"}, "values": {"band_gap_eV": 0.0, "band_gap_with_spin_orbit_eV": 0.0}, "ground_state": {"method": "r²SCAN+rVV10", "program": "dft", "energy_above_hull_meV_per_atom": 131, "band_gap_eV": 0.0, "band_gap_with_spin_orbit_eV": 0.0, "magnetic_order": "none"}, "notes_on_the_results": {"notes": ["When HSE06 is made self-consistent with spin–orbit coupling, there is still no gap."]}, "run_times": {"this_property": ["HSE06 single point with band energies (3 atoms, 240 k-points, bands at 5 k-points): 35 s on 16 vCPUs (AMD EPYC).", "r²SCAN+SOC single point with band energies (3 atoms, 384 k-points, with a search for the band edges over many further k-points): 21 s on 4 vCPUs (AMD EPYC).", "HSE06+SOC single point with band energies (3 atoms, 240 k-points, bands at 2 k-points): 1.9 min on 16 vCPUs (AMD EPYC).", "r²SCAN single point, 2 runs (3 atoms): 5 s (144 k-points) and 30 s (3,072 k-points) on 4 vCPUs (AMD EPYC).", "r²SCAN single point with band energies (3 atoms, 700 k-points, bands at 304 k-points): 19 s on 4 vCPUs (AMD EPYC).", "Together these used 46 vCPU-minutes."]}}